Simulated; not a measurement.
{"formula": "CaPtAuAl5", "space_group": "Imm2", "property": "optical response and colour of a metal", "method": {"name": "r²SCAN", "program": "dft", "known_error": "In our tests on 21 metals, its reflectance near 633 nm missed the measured one by 4 percentage points in the median, but by 19 to 28 in copper, TiN and AuAl₂, and in an earlier test by 38 in VN."}, "notes": ["The spectrum is that of independent particles, without local fields or spin–orbit coupling. The free electrons' damping isn't calculated, but taken as 0.1 eV. The transitions between bands are smeared by 0.1 eV, and their lifetimes, which would smooth peaks and dips, are left out.", "A reflectance is a flat surface's at normal incidence, and the colour is that of its mirror reflection in daylight. They and ε are means over polarisations. The film is free-standing and has that mean ε, and the sunlight is AM1.5G. The sphere is far smaller than the wavelength, and a value for a range is a mean over photon energy. The dip is the lowest clear local minimum from 390 to 750 nm, and its place is only rough.", "The lowest plasmon is taken as the first energy at which ε₁ rises through zero with an ε₂ under 2, or under 5 if that zero is sharp. The strongest peak of energy loss can lie far higher. Over 8 eV ε₁ often grazes zero, so the plasmon can be many eV wide, and another zero could have counted. Its energy hasn't been tested against measurement."], "structure": {"cell": {"a": 4.045, "b": 7.48, "c": 9.806}, "sites": [["Ca", "2a", 0, 0, 0], ["Pt", "2b", 0, 0.5, 0.2475], ["Au", "2b", 0, 0.5, 0.7486], ["Al", "2b", 0, 0.5, 1.0016], ["Al", "4d", 0, 0.1934, 0.3533], ["Al", "4d", 0, 0.1828, 0.655]], "relaxed_in": "r²SCAN", "starting_structure": "a guess, made by putting other elements into a known structure and scaling its cell"}, "values": {"unscreened_plasma_energy_of_free_electrons_eV": 5.15, "least_unscreened_plasma_energy_over_polarisations_eV": 4.9, "polarisation_of_plasmon_and_onset": "along a", "lowest_plasmon_eV": 15.17, "interband_onset_eV": null, "reflectance_percent": {"450 nm": 58, "550 nm": 58, "633 nm": 55, "650 nm": 55}, "permittivity_at_633_nm": {"ε1": 1.8, "ε2": 23}, "dip_in_reflectance": {"wavelength_nm": 670, "reflectance_percent": 54}, "interband_ε2": {"0.5 eV": 29, "0.75 eV": 23, "1 eV": 27, "1.25 eV": 28, "1.5 eV": 27, "2 eV": 22, "3 eV": 17, "5 eV": 5.4}, "colour_CIELAB": {"L*": 81, "a*": -3, "b*": -1, "C*": 3}, "sunlight_absorbed_by_an_opaque_piece_percent": 40, "daylight_through_a_10_nm_film_percent": 18, "width_of_hyperbolic_range_eV": 0.0, "absorption_of_a_small_sphere_in_water_um2_per_um3": {"400 to 700 nm": 13, "700 to 1350 nm": 5.2}, "mean_interband_ε2_from_800_to_2500_nm": 27}, "ground_state": {"method": "r²SCAN", "program": "dft", "energy_above_hull_meV_per_atom": 47, "magnetic_order": "none"}, "notes_on_the_results": {"notes": ["The free electrons' plasma energy is 5.15 eV (5.5 along a, 5.0 along b and 4.9 along c). The plasmon is given for light polarised along a, where the crystal conducts best. That polarisation's ε₁ first rises through zero at 0.95 eV, but with an ε₂ of 31 that is too damped to count as a plasmon. The lowest zero that is sharp, or has little loss, is the plasmon at 15.17 eV.", "Up to 8 eV, the mean ε₂ of the transitions between bands has local peaks of 28 at 1.3 eV and 26 at 2.2 eV. For light polarised along a, the ε₂ of the transitions between bands is already over 1 at 0.3 eV, the lowest energy that is looked at, so no onset is given. A clear window, in which it stays under 1 just above the plasmon, is looked for only where the plasmon lies under 5 eV.", "At 633 nm, by axis, ε is −2.3 + 24i along a, 6.8 + 22i along b and 1.0 + 22i along c. Depending on the polarisation, it reflects 58% along a, 52% along b and 55% along c, a contrast of 7 points by the unrounded values.", "The absorption of a small sphere of it in water has no strong, clear peak between 0.5 and 5 eV, but rises to 95 μm² per μm³ by 5 eV. The sphere's plasmon needs ε₁ near −3.5 and a small ε₂.", "From 1.60 eV to 2.31 eV, ε₁ is negative for one polarisation and positive for another, and that is the widest of several such stretches. But to count as hyperbolic it has to be larger in size than ε₂ in both, and no such range is 0.05 eV wide. Within that stretch it comes nearest at 2.22 eV, where ε is −3.5 + 25i along a, 4.3 + 30i along b and 0.99 + 22i along c."]}, "run_times": {"this_property": ["r²SCAN single point with independent-particle optics (8 atoms, 432 k-points, 216-point k-mesh for the optics, 86 bands, k·p interpolation between the k-points): 60 s on 4 vCPUs (AMD EPYC)."]}}